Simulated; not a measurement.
{"step": "Ir(C2H4)(acac)* → Ir(acac)* + C2H4*", "abbreviations": {"acac": "acetylacetonate, C5H7O2"}, "face": "Ir(111)", "about": "Part of a network of reactions for the thermal atomic layer deposition of Ir on itself. The slab was cut from the crystal at rev-vdW-DF2's lattice (a = 3.859 Å), and is 11.1 Å thick, with its lowest 67% of atoms held. In rev-vdW-DF2's tests of this slab with Cl, CO and an adatom, a finer k-mesh than the energies' moved an energy of adsorption by up to 0.02 eV (1.0%), a wider cell (where the site was the same) by 0.05 eV (2.3%), and more held layers by 0.06 eV (2.9%), where the percentages are of those energies' mean size.", "method": "Plane-wave PAW DFT in our DFT code. rev-vdW-DF2 made the structures and vibrations, from starts that learned potentials proposed, and r²SCAN+rVV10, optB88-vdW and RPBE are single points on those structures. optB88-vdW is close kin to rev-vdW-DF2, so their agreement shows little, and RPBE has no dispersion, so it binds large fragments too weakly. A star marks what is adsorbed. Each fragment is alone in its cell on a clean face, where a film that grows is crowded and rough. Energies are electronic, with no zero-point energy unless they say so. The slab is Ir150, with its lowest 100 atoms held, in a cell of 1.61 nm² by 30 Å, with a dipole correction. Its k-mesh is 2×2 shifted for structures and 3×3 shifted for energies, which are extrapolated from a Gaussian smearing of 0.2 eV. Each energy had a search for lower electronic states. rev-vdW-DF2's also tested for a magnet, and the other methods have spin only where it found one. Wavenumbers are with the slab held still, so by the reduced mass the stretch of a bond to one of its atoms is too low, by up to about half where that atom is much the lighter. Reactants and products are each at their lowest found, and apart, from runs that aren't among those timed here. Atoms count as bonded within 1.22 times the sum of their covalent radii plus 0.1 Å, and hollows of different stacking aren't told apart.", "search": "The learned potential PET-MAD began 32 scans, and refined the lowest, which it also tried at 24 other places. Another learned potential climbed from 32 copies of the lowest tops. DFT tried 2 of the lowest paths, and a lower one may exist. Moves between sites and conformers are taken to be faster than the step. One calculator jumped between all these structures, which is the likely cause of any warning on its trajectory's energy.", "known_errors": ["Against 15 barriers of small molecules on Ru, Rh, Ir and NiAl, derived from measurements (three are those of functionals that match molecular beams, one of them RPBE), the mean absolute error was 0.41 eV (46% of the mean size) in rev-vdW-DF2, 0.50 (55%) in r²SCAN+rVV10, 0.35 (39%) in optB88-vdW and 0.16 (18%) in RPBE. On average rev-vdW-DF2 put the 7 from the gas 0.56 eV (77%) too low, the 5 splittings on the surface 0.29 eV (31%) too low and the 3 recombinations 0.28 eV (22%) too high. In rev-vdW-DF2, 29 differences between them of over 0.2 eV (0.87 on average) were 58% off, and 86% had the right sign. So rev-vdW-DF2 missed our pass mark (0.2 eV and 25%, with differences under 50% off and 85% right in sign). RPBE met it. Trends between faces are barely tested. No measured case had a halogen, a precursor or a large ligand, or was on Mo or a silicide.", "In all 26 whole reactions that were checked against tabulated enthalpies (of metal halides, carbonyls and RuO₄), all four methods put the way from the gaseous precursor to the film too far uphill, by a mean 1.6 to 1.9 eV a molecule (47% to 57% of the mean size). Their spread doesn't show this error, and how it's shared among the steps is unknown.", "A random 162 steps were searched again on PET-MAD alone, about three times as hard and from another seed. In rev-vdW-DF2 its top was over 0.1 eV lower (about 14% of a typical barrier) in 24, and that much higher in 11. Only 10 of the lower ones were converged saddles that lead to the products, and those were at most 0.5 eV lower.", "As a test of the program alone, VASP made r²SCAN+rVV10 single points on the same structures for 1099 steps of smaller fragments without spin. Its barriers differed from our DFT code's by a mean 0.004 eV (0.6% of their mean size), and by at most 0.03."], "outcome": "The top is a saddle that was converged on DFT's forces, with a negative curvature along its mode. DFT relaxations from its two sides gave the structures before and after it. Those could stop at 0.05 eV/Å, so either may be a shelf and no true minimum.", "top_above_the_reactants_eV": {"rev-vdW-DF2": 0.82, "r²SCAN+rVV10": 0.9, "optB88-vdW": 0.79, "RPBE": 0.93, "range": "0.14 eV, 16% of their mean size (0.11 eV without RPBE)"}, "reaction_energy_eV": {"rev-vdW-DF2": 0.15, "r²SCAN+rVV10": 0.2, "optB88-vdW": 0.14, "RPBE": 0.1, "range": "0.10 eV, 68% of their mean size (0.06 eV without RPBE)", "signs": "agree"}, "rates": {"about": "By transition-state theory, at kT/h over the highest in free energy of the top and the two sides, with no tunnelling, diffusion or count of equivalent paths. Where two fragments meet, a constant is per site, and is to be multiplied by both coverages. The adsorbate's atoms vibrate harmonically on a rigid slab, with imaginary modes and those under 50 cm⁻¹ raised to that, which understates the entropy of what is loosely bound.", "°C": [200, 300, 400], "forward": {"rev-vdW-DF2_zero_point_change_to_the_top_eV": -0.05, "rev-vdW-DF2_prefactor_over_the_top_at_300_°C_per_s": "4.1e+12", "log10_rate_constant_per_s": {"rev-vdW-DF2": [4.3, 5.8, 6.8], "r²SCAN+rVV10": [3.5, 5.1, 6.2], "optB88-vdW": [4.6, 6.0, 7.0], "RPBE": [3.1, 4.8, 6.0], "range": [1.5, 1.2, 1.0], "range_without_RPBE": [1.1, 0.9, 0.8]}}, "backward": {"rev-vdW-DF2_zero_point_change_to_the_top_eV": -0.03, "rev-vdW-DF2_prefactor_over_the_top_at_300_°C_per_s": "8.3e+12", "log10_rate_constant_per_s": {"rev-vdW-DF2": [6.1, 7.4, 8.2], "r²SCAN+rVV10": [5.8, 7.1, 7.9], "optB88-vdW": [6.3, 7.5, 8.3], "RPBE": [4.4, 5.9, 7.0], "range": [1.9, 1.6, 1.3], "range_without_RPBE": [0.5, 0.4, 0.4]}}}, "in_rev-vdW-DF2": {"apart": {"Ir(C2H4)(acac)*": "Ir to 3 Ir; C to 1 Ir (×2); O to 1 Ir", "Ir(acac)*": "Ir to 3 Ir; C to 1 Ir; O to 1 Ir", "C2H4*": "C to 1 Ir (×2)"}, "along_the_path": {"before": {"eV_against_the_top_on_the_structures_mesh": -0.38, "parting_Ir1–C5_Å": 2.08, "bonded": "Ir to 3 Ir; C to 1 Ir (×2)"}, "top": {"eV_against_the_top_on_the_structures_mesh": 0.0, "parting_Ir1–C5_Å": 2.89, "bonded": "Ir to 3 Ir; C to 1 Ir (×3)"}, "after": {"eV_against_the_top_on_the_structures_mesh": -0.03, "parting_Ir1–C5_Å": 3.1, "bonded": "Ir to 3 Ir; C to 1 Ir (×2); C to 2 Ir; H to 1 Ir"}}, "at_the_top": {"bonds_to_the_slab_Å": {"Ir1–Ir(s)": [2.45, 2.56, 2.6], "C2–Ir(s)": [2.12], "C5–Ir(s)": [2.16], "C14–Ir(s)": [2.27]}, "own_bonds_Å": {"C2–C5": 1.5, "C8–C12": 1.5, "Ir1–O13": 2.08, "C12–O13": 1.27, "C12–C14": 1.47, "C14–C16": 1.47, "C16–C17": 1.5, "Ir1–O21": 2.1, "C16–O21": 1.27}, "bader_charge_e": 0.02, "bader_charges_e": {"Ir1": 0.46, "C2": -0.1, "C5": -0.14, "C8": 0.01, "C12": 0.8, "O13": -1.05, "C14": -0.11, "C16": 0.79, "C17": 0.01, "O21": -1.06}, "work_function_eV": {"clean": 5.75, "with_it": 4.58}, "d_band_centre_of_the_bonded_atoms_when_clean_eV": -2.13, "largest_move_of_a_slab_atom_Å": 0.28, "wavenumbers_cm-1": "86i 54 58 75 90 99 129 139 147 165 179 203 228 234 243 249 300 379 409 445 495 503 554 580 597 660 715 851 884 885 957 976 986 995 995 1003 1008 1057 1137 1150 1209 1314 1335 1337 1342 1392 1395 1397 1415 1417 1469 1503 2537 2839 2925 2927 2949 2988 2991 3015 3019 3051 3052", "structure_Å": "Ir1 0.00 0.00 2.01; C2 -3.10 1.08 2.15; H3 -2.30 1.65 2.64; H4 -4.08 1.36 2.56; C5 -2.87 -0.39 2.08; H6 -3.86 -0.95 2.07; H7 -2.29 -0.86 2.91; C8 4.01 -0.13 3.53; H9 4.84 0.25 2.92; H10 4.12 0.28 4.55; H11 4.06 -1.23 3.59; C12 2.70 0.31 2.97; O13 1.71 -0.46 3.11; C14 2.57 1.66 2.41; H15 3.48 2.25 2.57; C16 1.39 2.34 2.98; C17 1.53 3.72 3.54; H18 0.55 4.22 3.60; H19 2.22 4.32 2.91; H20 1.97 3.65 4.55; O21 0.27 1.76 3.12; Ir(s) -1.76 -0.83 0.28; Ir(s) 1.07 -0.90 -0.01; Ir(s) -0.34 1.56 0.01; Ir(s) -3.09 1.56 0.08; Ir(s) 2.44 1.56 0.15"}}, "notes": ["Whatever has over nine atoms other than H is in a wider cell than the rest. Each energy is taken against its own cell's clean slab."], "run_times": ["a search for a fragment's poses with the learned potential PET-MAD (171 atoms): 2,432 s on 16 vCPUs (AMD EPYC).", "a search for a step's saddles with the learned potential PET-MAD (171 atoms): 4,797 s on 16 vCPUs (AMD EPYC).", "rev-vdW-DF2 search for a saddle and its ends in our DFT code, with the learned potential PET-MAD choosing the steps, 2 runs (171 atoms): 1,316 to 15,723 s each on 16 vCPUs (AMD EPYC).", "rev-vdW-DF2 relaxation of a slab in our DFT code (150 atoms): 177 s on 16 vCPUs (AMD EPYC).", "a run of our DFT code that needed more memory, 2 runs (150 to 171 atoms): 260 to 336 s each on 16 vCPUs (AMD EPYC).", "rev-vdW-DF2 single point on a slab in our DFT code, with a search for lower electronic states, 2 runs (150 to 171 atoms): 695 to 962 s each on 32 vCPUs (AMD EPYC).", "r²SCAN+rVV10 single point on a slab in our DFT code, with a search for lower electronic states, 2 runs (150 to 171 atoms): 475 to 1,108 s each on 16 vCPUs (AMD EPYC).", "optB88-vdW single point on a slab in our DFT code, with a search for lower electronic states, 2 runs (150 to 171 atoms): 189 to 383 s each on 16 vCPUs (AMD EPYC).", "RPBE single point on a slab in our DFT code, with a search for lower electronic states, 2 runs (150 to 171 atoms): 123 to 309 s each on 16 vCPUs (AMD EPYC).", "rev-vdW-DF2 single point on a slab in our DFT code, with a search for lower electronic states (150 atoms): 111 s on 16 vCPUs (AMD EPYC).", "searches for saddles and their ends with a learned potential, and not DFT (171 atoms): 41 s on one shared H100.", "rev-vdW-DF2 force constants of an adsorbate by finite differences in our DFT code, 4 runs (171 atoms): 1,651 to 3,213 s each on 16 vCPUs (AMD EPYC, Intel Xeon)."]}